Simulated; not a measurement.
{"formula": "Sc2PdCu", "space_group": "P4/mmm", "property": "surface energy and work function", "of": {"face": "(0 0 1)", "terminations": ["Sc, with Cu at 1.60 Å beneath it as cut", "Pd, with Sc at 1.67 Å beneath it as cut"]}, "method": {"name": "r²SCAN on a slab", "program": "dft", "known_error": "In our r²SCAN tests, work functions were 0.2 eV too low on average and up to 0.7 (37 faces of 16 crystals), and five elements' mean surface energies within 21% of measurement; compounds' are untested."}, "notes": ["The surface stress is rough: in our test on one face of a metal, it went from 0.8 to 1.9 N/m with the mesh and the thickness.", "The cut breaks 37.5 Sc–Pd (2.85 Å), 9.4 Pd–Cu (3.27 Å) and 9.4 Sc–Sc (3.33 Å) bonds per nm², for the two new faces together.", "The slab's two sides differ, so its energy and stress are their means, and any pair of numbers is in the order of the terminations.", "The slab is bare and stoichiometric. A learned potential (PET-OMat) chose its cut and starting positions, from which r²SCAN relaxed it, with its middle held. A reconstruction may have been missed, and no other thickness was tried."], "structure": {"cell": {"a": 3.265, "c": 6.534}, "sites": [["Sc", "2g", 0, 0, 0.2548], ["Pd", "1c", 0.5, 0.5, 0], ["Cu", "1d", 0.5, 0.5, 0.5]], "relaxed_in": "r²SCAN", "starting_structure": "a calculated one from the Alexandria database", "slab": {"atoms": 8, "thickness_A": 13.1, "surface_cell": {"a": 3.26, "b": 3.26, "gamma": 90.0}}}, "values": {"mean_surface_energy_J_per_m2": 1.63, "work_function_eV": [3.55, 4.34], "mean_tensile_surface_stress_averaged_over_directions_N_per_m": 0.8, "outer_atoms_move_out_from_slab_middle_A": [{"Sc": -0.07}, {"Pd": -0.26}]}, "ground_state": {"method": "r²SCAN", "program": "dft", "energy_above_hull_meV_per_atom": 2, "magnetic_order": "none"}, "notes_on_the_results": {"notes": ["Another cut of this face gives 1.73 J/m², as the mean of its two sides.", "Another cut of this face gives 1.62 J/m²."]}, "run_times": {"this_property": ["The learned potential PET-OMat, first guess at the structure, which DFT may not use (4 atoms): 9 s on 4 vCPUs (AMD EPYC).", "The learned potential PET-OMat, screening and relaxations of candidate slabs, 4 runs (at most 112 atoms): from 22 s (1 face) to 2.0 min (14 faces) on 16 vCPUs (AMD EPYC), summing to 3.4 min.", "r²SCAN relaxation in a fixed cell, 4 runs (cell with vacuum, 4 steps): from 25 s (16 atoms, 72 k-points) to 78 s (40 atoms, 36 k-points) on 16 vCPUs (Intel Xeon), summing to 3.3 min.", "r²SCAN relaxation in a fixed cell, 2 runs (8 atoms, 144 k-points, cell with vacuum): 50 s (4 steps) and 57 s (5 steps) on 4 vCPUs (Intel Xeon).", "r²SCAN single point, 5 runs: from 11 s (8 atoms, 1,530 k-points) to 1.9 min (28 atoms, 102 k-points, cell with vacuum) on 16 vCPUs, summing to 5.2 min.", "r²SCAN single point, 6 runs: from 25 s (4 atoms, 2,890 k-points) to 59 s (8 atoms, 1,700 k-points) on 4 vCPUs (Intel Xeon), summing to 4.5 min.", "Together these used 3.6 vCPU-hours.", "These runs were for 6 cuts of its faces together."]}}